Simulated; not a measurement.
{"formula": "NbVO4", "space_group": "P2_1/c", "property": "refractive index and optical absorption", "method": {"name": "r²SCAN+U by independent particles, moved to HSE06's gap, without excitons, local fields, phonons or spin–orbit coupling", "program": "dft", "known_error": "We have no test on magnets, and in our tests on 54 other crystals with direct gaps over 1.2 eV, it missed the refractive index measured below the gap by 3% on average."}, "notes": ["HSE06 can hold up moments and open a false gap in a compound that is really a metal, as many with one d electron or a mixed valence are.", "The onsets share the error of HSE06's gap. In our tests on seven magnetic oxides of Ti or V, HSE06's gap was 0.9 to 2.2 eV wider than the measured one.", "The remaining notes are on the crystal's structure and ground state.", "In our tests on oxides, the gap in r²SCAN with a U missed measured ones by 0.5 eV on average, and was about as often too wide as too narrow.", "r²SCAN+U can choose the wrong magnetic order, or give one to a crystal that really has none."], "caution": "Some of these results are doubtful; see the notes after them.", "values": {"refractive_index_at_long_wavelengths": 2.42, "electronic_permittivity": 5.86, "refractive_index_at_589_nm": 2.69, "refractive_index_at_589_nm_by_polarisation": {"along b": 2.63, "at 42° from a": 2.64, "at 17° from c": 2.8}, "birefringence_at_long_wavelengths": 0.092, "birefringence_at_589_nm": 0.169, "abbe_number": null, "onset_of_direct_absorption_at_1_per_μm_eV": 2.14, "onset_above_band_gap_eV": 0.18, "onset_of_direct_absorption_at_10_per_μm_eV": 2.65, "direct_absorption_at_589_nm_per_μm": 0, "efficiency_of_an_ideal_solar_cell_0.5_μm_thick_by_direct_absorption_percent": 17.6}, "structure": {"cell": {"a": 5.602, "b": 4.691, "c": 5.581, "beta": 114.42}, "sites": [["Nb", "2a", 0, 0, 0], ["V", "2d", 0.5, 0, 0.5], ["O", "4e", 0.1454, 0.203, 0.3412], ["O", "4e", 0.342, 0.6974, 0.6444]], "relaxed_in": "r²SCAN+U (U = 1 eV on V)", "starting_structure": "a calculated one from the Alexandria database"}, "ground_state": {"method": "r²SCAN+U", "program": "dft", "energy_above_hull_meV_per_atom": 15, "magnetic_order": "antiferromagnetic"}, "notes_on_the_results": {"notes": ["Every transition is moved up by 1.11 eV, which makes the least direct gap 2.11 eV, as in HSE06. The band gap in HSE06 is 1.97 eV, and without phonons nothing is absorbed between the two.", "The transition across r²SCAN+U's least direct gap is forbidden or nearly so: its Kane energy 2|p|²/m is under 0.01 eV. The first transition at that point whose mean Kane energy is 1 eV or more lies 2.65 eV higher.", "Some polarisation reaches 1 per μm at 2.12 eV, and at 2.56 eV all of them do, a spread of 0.44 eV. The first polarisation lies at 26° from c and the last at 51° from a, 89° apart.", "Up to 9 eV, the mean ε₂, smoothed by 0.1 eV, has peaks of 2.1 at 2.7 eV, 3.2 at 3.6 eV and 6.6 at 6.2 eV.", "The mean index rises by 0.2319 from 656 to 486 nm, for an Abbe number of 7.3, which doesn't count, since the crystal absorbs at or near those wavelengths.", "Sunlight (AM1.5G) offers 15.3 mA/cm² above the band gap of 1.97 eV, of which a film 500 nm thick on a mirror, with no reflection at its front, absorbs 11.5 by direct transitions. With only the radiative loss of a perfect absorber with that gap, a film's efficiency would be 17.6%. That is as uncertain as the absorption near the edge.", "The shift exceeds the gap that it corrects, so the strength of the absorption near the edge is uncertain. Where that absorption is strong, the index is uncertain too, even at long wavelengths. In a magnet one shift for all transitions is crude, and those within an ion's own shell, which colour many such crystals, are missing.", "The remaining notes are on the crystal's structure and ground state.", "The crystal lies 15 meV per atom above another structure of this formula, one from OQMD in space group C2/m."]}, "run_times": {"this_property": ["HSE06 single point with band energies (24 atoms, 24 k-points, bands at 7 k-points, spin-polarised): 55 s on 16 vCPUs (AMD EPYC).", "r²SCAN+U single point with independent-particle optics (24 atoms, 144 k-points, 203 bands, k·p interpolation between the k-points, spin-polarised): 2.0 min on 16 vCPUs (AMD EPYC).", "r²SCAN+U single point with independent-particle optics (24 atoms, 144 k-points, 1 k-point for the optics, 70 empty bands, spin-polarised): 69 s on 16 vCPUs (AMD EPYC).", "Together these used 66 vCPU-minutes."]}}